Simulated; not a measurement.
{"formula": "BaMnO3", "space_group": "P6_3cm", "property": "infrared spectrum", "method": {"name": "r²SCAN+U (U = 1.7 eV on Mn), from the harmonic vibrations at Γ and the Born charges, with those charges from Berry phases, and with the electronic permittivity in HSE06", "program": "dft", "known_error": "In our tests of r²SCAN on 200 measured infrared and Raman lines of 41 crystals, half of the frequencies were within 1.6% and nine in ten within 7%, soft ones worst, but no intensity was compared with a measurement; none of those tests was on a magnet."}, "notes": ["In our tests HSE06's electronic permittivity was 5% below the measured one in MnO, and 7 to 25% below PBEsol+U's in four oxides.", "By symmetry, the optical modes are 15E2, seen in Raman spectra alone; 8A1 + 14E1, seen in both Raman and infrared spectra; and 6A2 + 6B1 + 9B2, seen in neither.", "Only a few kinds of bond are examined in naming a mode's motion, so it may also stretch others.", "The magnetic order has less symmetry than the atoms, and the modes are averaged over its domains, so any splitting that it causes is left out.", "The lines are at their harmonic, transverse frequencies. Stability away from Γ wasn't calculated. Intensities are areas, averaged over directions and for a mole of the formula as it's written. A relative one has the largest as 100, and is null where symmetry forbids the line. Brackets give the direction of the field that is absorbed. Only the main shares of the kinetic energy are given.", "The remaining notes are on the crystal's structure and ground state.", "In our tests on oxides, the gap in r²SCAN with a U missed measured ones by 0.5 eV on average, and was about as often too wide as too narrow.", "r²SCAN+U can choose the wrong magnetic order, or give one to a crystal that really has none."], "caution": "Some of these results are doubtful; see the notes after them.", "values": {"infrared_active_lines": 22, "strongest_line_cm-1": 386, "its_intensity_km_per_mol": 1740, "total_intensity_km_per_mol": 3761, "highest_polar_longitudinal_frequency_cm-1": 689, "lines": [{"frequency_cm-1": 23, "symmetry": "B1", "relative_intensity": null, "raman_active": false, "kinetic_energy": "Mn 52%, O 47%"}, {"frequency_cm-1": 46, "symmetry": "A1 (∥ c)", "relative_intensity": 0, "raman_active": true, "kinetic_energy": "Mn 51%, O 44%"}, {"frequency_cm-1": 55, "symmetry": "A1 (∥ c)", "relative_intensity": 5, "raman_active": true, "kinetic_energy": "Ba 39%, Mn 33%, O 28%"}, {"frequency_cm-1": 57, "symmetry": "E1 (⊥ c)", "relative_intensity": 0, "raman_active": true, "kinetic_energy": "Ba 99%"}, {"frequency_cm-1": 57, "symmetry": "E2", "relative_intensity": null, "raman_active": true, "kinetic_energy": "Ba 100%"}, {"frequency_cm-1": 72, "symmetry": "B2", "relative_intensity": null, "raman_active": false, "kinetic_energy": "Ba 99%"}, {"frequency_cm-1": 83, "symmetry": "A2", "relative_intensity": null, "raman_active": false, "kinetic_energy": "Ba 98%"}, {"frequency_cm-1": 88, "symmetry": "B2", "relative_intensity": null, "raman_active": false, "kinetic_energy": "Ba 99%"}, {"frequency_cm-1": 97, "symmetry": "E1 (⊥ c)", "relative_intensity": 0, "raman_active": true, "kinetic_energy": "Ba 90%"}, {"frequency_cm-1": 97, "symmetry": "E2", "relative_intensity": null, "raman_active": true, "kinetic_energy": "Ba 91%"}, {"frequency_cm-1": 115, "symmetry": "E2", "relative_intensity": null, "raman_active": true, "kinetic_energy": "Ba 100%"}, {"frequency_cm-1": 137, "symmetry": "A2", "relative_intensity": null, "raman_active": false, "kinetic_energy": "O 100%"}, {"frequency_cm-1": 139, "symmetry": "E1 (⊥ c)", "relative_intensity": 22, "raman_active": true, "kinetic_energy": "Ba 43%, O 30%, Mn 27%"}, {"frequency_cm-1": 151, "symmetry": "E1 (⊥ c)", "relative_intensity": 0, "raman_active": true, "kinetic_energy": "Mn 49%, O 41%"}, {"frequency_cm-1": 152, "symmetry": "E2", "relative_intensity": null, "raman_active": true, "kinetic_energy": "Mn 50%, O 41%"}, {"frequency_cm-1": 155, "symmetry": "B1", "relative_intensity": null, "raman_active": false, "kinetic_energy": "Ba 99%"}, {"frequency_cm-1": 155, "symmetry": "A1 (∥ c)", "relative_intensity": 0, "raman_active": true, "kinetic_energy": "Ba 98%"}, {"frequency_cm-1": 172, "symmetry": "A2", "relative_intensity": null, "raman_active": false, "kinetic_energy": "O 98%"}, {"frequency_cm-1": 178, "symmetry": "B2", "relative_intensity": null, "raman_active": false, "kinetic_energy": "O 98%"}, {"frequency_cm-1": 259, "symmetry": "E2", "relative_intensity": null, "raman_active": true, "kinetic_energy": "Mn 97%"}, {"frequency_cm-1": 260, "symmetry": "E1 (⊥ c)", "relative_intensity": 0, "raman_active": true, "kinetic_energy": "Mn 97%"}, {"frequency_cm-1": 260, "symmetry": "E2", "relative_intensity": null, "raman_active": true, "kinetic_energy": "Mn 96%"}, {"frequency_cm-1": 265, "symmetry": "B1", "relative_intensity": null, "raman_active": false, "kinetic_energy": "O 100%"}, {"frequency_cm-1": 289, "symmetry": "B1", "relative_intensity": null, "raman_active": false, "kinetic_energy": "O 100%"}, {"frequency_cm-1": 292, "symmetry": "A1 (∥ c)", "relative_intensity": 0, "raman_active": true, "kinetic_energy": "O 100%"}, {"frequency_cm-1": 340, "symmetry": "E2", "relative_intensity": null, "raman_active": true, "kinetic_energy": "O 100%"}, {"frequency_cm-1": 358, "symmetry": "E2", "relative_intensity": null, "raman_active": true, "kinetic_energy": "O 99%"}, {"frequency_cm-1": 361, "symmetry": "E1 (⊥ c)", "relative_intensity": 0, "raman_active": true, "kinetic_energy": "O 99%"}, {"frequency_cm-1": 384, "symmetry": "B1", "relative_intensity": null, "raman_active": false, "kinetic_energy": "O 52%, Mn 48%", "motion": "stretches Mn–O"}, {"frequency_cm-1": 386, "symmetry": "A1 (∥ c)", "relative_intensity": 100, "raman_active": true, "kinetic_energy": "O 53%, Mn 47%", "motion": "stretches Mn–O"}, {"frequency_cm-1": 391, "symmetry": "A1 (∥ c)", "relative_intensity": 29, "raman_active": true, "kinetic_energy": "O 54%, Mn 46%", "motion": "stretches Mn–O"}, {"frequency_cm-1": 403, "symmetry": "E1 (⊥ c)", "relative_intensity": 3, "raman_active": true, "kinetic_energy": "O 90%"}, {"frequency_cm-1": 404, "symmetry": "E2", "relative_intensity": null, "raman_active": true, "kinetic_energy": "O 96%", "motion": "stretches Mn–O"}, {"frequency_cm-1": 407, "symmetry": "E1 (⊥ c)", "relative_intensity": 0, "raman_active": true, "kinetic_energy": "O 95%", "motion": "stretches Mn–O"}, {"frequency_cm-1": 410, "symmetry": "E2", "relative_intensity": null, "raman_active": true, "kinetic_energy": "O 96%", "motion": "stretches Mn–O"}, {"frequency_cm-1": 414, "symmetry": "E1 (⊥ c)", "relative_intensity": 0, "raman_active": true, "kinetic_energy": "O 95%"}, {"frequency_cm-1": 417, "symmetry": "E2", "relative_intensity": null, "raman_active": true, "kinetic_energy": "O 96%"}, {"frequency_cm-1": 422, "symmetry": "E2", "relative_intensity": null, "raman_active": true, "kinetic_energy": "O 100%", "motion": "stretches Mn–O"}, {"frequency_cm-1": 422, "symmetry": "E1 (⊥ c)", "relative_intensity": 0, "raman_active": true, "kinetic_energy": "O 100%", "motion": "stretches Mn–O"}, {"frequency_cm-1": 426, "symmetry": "E1 (⊥ c)", "relative_intensity": 0, "raman_active": true, "kinetic_energy": "O 100%", "motion": "stretches Mn–O"}, {"frequency_cm-1": 452, "symmetry": "A2", "relative_intensity": null, "raman_active": false, "kinetic_energy": "Mn 57%, O 43%"}, {"frequency_cm-1": 453, "symmetry": "B2", "relative_intensity": null, "raman_active": false, "kinetic_energy": "Mn 57%, O 43%"}, {"frequency_cm-1": 460, "symmetry": "B2", "relative_intensity": null, "raman_active": false, "kinetic_energy": "Mn 64%, O 36%"}, {"frequency_cm-1": 538, "symmetry": "E2", "relative_intensity": null, "raman_active": true, "kinetic_energy": "O 100%", "motion": "stretches Mn–O"}, {"frequency_cm-1": 545, "symmetry": "E1 (⊥ c)", "relative_intensity": 0, "raman_active": true, "kinetic_energy": "O 97%", "motion": "stretches Mn–O"}, {"frequency_cm-1": 546, "symmetry": "E2", "relative_intensity": null, "raman_active": true, "kinetic_energy": "O 97%", "motion": "stretches Mn–O"}, {"frequency_cm-1": 556, "symmetry": "A2", "relative_intensity": null, "raman_active": false, "kinetic_energy": "O 100%", "motion": "stretches Mn–O"}, {"frequency_cm-1": 557, "symmetry": "B2", "relative_intensity": null, "raman_active": false, "kinetic_energy": "O 100%", "motion": "stretches Mn–O"}, {"frequency_cm-1": 559, "symmetry": "B2", "relative_intensity": null, "raman_active": false, "kinetic_energy": "O 100%", "motion": "stretches Mn–O"}, {"frequency_cm-1": 609, "symmetry": "E1 (⊥ c)", "relative_intensity": 56, "raman_active": true, "kinetic_energy": "O 61%, Mn 39%", "motion": "stretches Mn–O"}, {"frequency_cm-1": 616, "symmetry": "A2", "relative_intensity": null, "raman_active": false, "kinetic_energy": "O 57%, Mn 43%", "motion": "stretches Mn–O"}, {"frequency_cm-1": 618, "symmetry": "B2", "relative_intensity": null, "raman_active": false, "kinetic_energy": "O 57%, Mn 43%", "motion": "stretches Mn–O"}, {"frequency_cm-1": 653, "symmetry": "B2", "relative_intensity": null, "raman_active": false, "kinetic_energy": "O 64%, Mn 36%", "motion": "stretches Mn–O"}, {"frequency_cm-1": 656, "symmetry": "E2", "relative_intensity": null, "raman_active": true, "kinetic_energy": "O 68%, Mn 32%", "motion": "stretches Mn–O"}, {"frequency_cm-1": 656, "symmetry": "E1 (⊥ c)", "relative_intensity": 0, "raman_active": true, "kinetic_energy": "O 68%, Mn 32%", "motion": "stretches Mn–O"}, {"frequency_cm-1": 663, "symmetry": "B1", "relative_intensity": null, "raman_active": false, "kinetic_energy": "O 100%", "motion": "stretches Mn–O"}, {"frequency_cm-1": 665, "symmetry": "A1 (∥ c)", "relative_intensity": 0, "raman_active": true, "kinetic_energy": "O 100%", "motion": "stretches Mn–O"}, {"frequency_cm-1": 669, "symmetry": "A1 (∥ c)", "relative_intensity": 0, "raman_active": true, "kinetic_energy": "O 100%", "motion": "stretches Mn–O"}]}, "structure": {"cell": {"a": 9.906, "c": 4.868}, "sites": [["Ba", "6c", 0.3338, 0, 0], ["Mn", "2a", 0, 0, 0.1899], ["Mn", "4b", "1/3", "2/3", 0.2934], ["O", "6c", 0.1477, 0, 0.4378], ["O", "12d", 0.1856, 0.5188, 0.545]], "relaxed_in": "r²SCAN+U (U = 1.7 eV on Mn)", "starting_structure": "a calculated one from the Alexandria database"}, "measured": ["The measured highest Raman-active phonon that isn't an LO mode is 661 cm⁻¹, at 10 K, by Raman scattering, on a polycrystal (Kamba et al., arXiv:1705.02143, 2017).", "A measured frequency includes anharmonicity, which a harmonic one leaves out, and a mode that the measurement doesn't see can lie higher."], "ground_state": {"method": "r²SCAN+U", "program": "dft", "energy_above_hull_meV_per_atom": 0, "magnetic_order": "antiferromagnetic"}, "notes_on_the_results": {"notes": ["The Born charges, as means over directions and each element's atoms, are 2.97 for Ba, 3.39 for Mn and −2.12 for O. A line's dipole needn't follow from the mean Born charges, since their principal values run from 1.93 to 6.29 for Mn and from −2.97 to −1.22 for O.", "The lowest vibration at Γ, at 23 cm⁻¹, is too near zero to tell whether the crystal would distort."]}, "run_times": {"this_property": ["r²SCAN+U finite-difference Γ-point phonons with their ground state (30 atoms, 54 k-points, spin-polarised): 94 min on 16 vCPUs (Intel Xeon).", "r²SCAN+U single point with Berry-phase polarisation, 31 runs (30 atoms, 54 k-points, spin-polarised): 14 to 82 s each on 16 vCPUs, summing to 16 min.", "HSE06 single point (30 atoms, 16 k-points, spin-polarised): 95 s on 16 vCPUs (Intel Xeon).", "HSE06 DFPT permittivity and Born charges with their ground state (30 atoms, 16 k-points, further k-points of its own for the field's response, spin-polarised): 9.0 min on 32 vCPUs (AMD EPYC).", "Together these used 35 vCPU-hours."]}}